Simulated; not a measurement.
{"formula": "Ca8NiAg2", "space_group": "C2/m", "property": "electric field gradients and quadrupole couplings", "method": {"name": "r²SCAN", "program": "our DFT code", "known_error": "In our tests on 74 crystals, 83 quadrupole couplings of various elements lay typically 10% from the measured ones, and within 25% four times in five, though small ones can be far off."}, "notes": ["The gradients are for atoms at rest. Vzz is the tensor's principal value of largest size. A coupling is the size of eQVzz/h, for the isotope's tabulated quadrupole moment Q (Stone, IAEA, INDC(NDS)-0833, 2021). A site's number counts its element's sites in the structure's order.", "The gradient at Ni is less sure than the known error says. In our repeats of gradients over 0.3 × 10²¹ V/m² that passed our other checks, our DFT code's and VASP's sizes differed by over a quarter at 17 of 48 sites of Ni and 12 of 44 of Ir, against 4% of all others."], "caution": "Some of these results are doubtful; see the notes after them.", "values": {"sites": {"Ca1": {"Vzz_1e21_V_per_m2": 1.32, "asymmetry": 0.01, "Vzz_axis": "at 87° to its shortest bond (to Ag)", "isotope": "43Ca", "quadrupole_coupling_size_MHz": 1.31, "highest_NQR_line_MHz": 0.28}, "Ca2": {"Vzz_1e21_V_per_m2": -0.8, "asymmetry": 0.03, "Vzz_axis": "at 50° to its shortest bond (to Ni)", "isotope": "43Ca", "quadrupole_coupling_size_MHz": 0.794, "highest_NQR_line_MHz": 0.17}, "Ca3": {"Vzz_1e21_V_per_m2": 0.97, "asymmetry": 0.13, "Vzz_axis": "at 89° to its shortest bond (to Ag)", "isotope": "43Ca", "quadrupole_coupling_size_MHz": 0.956, "highest_NQR_line_MHz": 0.204}, "Ca4": {"Vzz_1e21_V_per_m2": -1.2, "asymmetry": 0.94, "Vzz_axis": "along b", "isotope": "43Ca", "quadrupole_coupling_size_MHz": 1.18, "highest_NQR_line_MHz": 0.23}, "Ni": {"Vzz_1e21_V_per_m2": -1.6, "asymmetry": 0.49, "isotope": "61Ni", "quadrupole_coupling_size_MHz": 6.28, "highest_NQR_line_MHz": 3.27}, "Ag": {"Vzz_1e21_V_per_m2": -3.29, "asymmetry": 0.91}}}, "structure": {"cell": {"a": 22.569, "b": 4.177, "c": 7.844, "beta": 92.38}, "sites": [["Ca", "4i", 0.104, 0, 0.5224], ["Ca", "4i", 0.1225, 0, 0.0169], ["Ca", "4i", 0.2651, 0, 0.2912], ["Ca", "4i", 0.4939, 0, 0.7705], ["Ni", "2a", 0, 0, 0], ["Ag", "4i", 0.3367, 0, 0.695]], "relaxed_in": "r²SCAN", "starting_structure": "a calculated one from the Alexandria database"}, "ground_state": {"method": "r²SCAN", "program": "our DFT code", "energy_above_hull_meV_per_atom": 61, "magnetic_order": "none"}, "notes_on_the_results": {"notes": ["At Ni and Ag, a coarser mesh of k-points may change the gradient by up to a quarter, or by 0.04 × 10²¹ V/m² where it is small.", "Where the asymmetry is near 1, Vzz's sign and axis say little."]}, "run_times": {"this_property": ["Our DFT code, r²SCAN single point with electric field gradients, 2 runs (11 atoms): 15 s (288 k-points) and 33 s (540 k-points) on 16 vCPUs (AMD EPYC)."]}}